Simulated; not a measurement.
{"film": "Mo", "face": "Mo(111)", "precursor": "Mo(PhEt)2", "co_reactants": ["O2"], "abbreviations": {"PhEt": "ethylbenzene, C8H10"}, "about": "A calculated cycle of thermal atomic layer deposition (ALD), in growth on one face of the film itself, so it says nothing of nucleation on another material. Its values are calculated, and use a measurement only where they say so. The precursor and the process may never have been tried, and volatility wasn't calculated. * marks an adsorbed species, (g) a gas and (s) a solid. Formulas show which atoms are joined, and no multiple bonds.", "caveat": "In rev-vdW-DF2's tests of this slab with Cl, CO and an adatom, a finer k-mesh than the energies' moved an energy of adsorption by up to 0.03 eV (1.5%), a wider cell (where the site was the same) by 0.010 eV (0.6%), and more held layers by 0.06 eV (3.7%), where the percentages are of those energies' mean size.", "series": ["Thermal ALD on Mo(111) with O2, in which the metal's precursor changes", "Thermal ALD on Mo(111) from Mo(PhEt)2, in which the co-reactant changes", "Thermal ALD from Mo(PhEt)2 and O2, in which the film or its face changes"], "conditions": "Mo(PhEt)2 at 10 Pa for 2 s, then O2 at 100 Pa for 10 s, each followed by 5 s in vacuum.", "method": {"slab": "The slab was cut from the crystal at rev-vdW-DF2's lattice (a = 3.149 Å), and is 9.7 Å thick, with its lowest 50% of atoms held. In rev-vdW-DF2 its surface energy is 8% above that of the lowest face that was tried, (110).", "dft": "Plane-wave PAW DFT in our DFT code. Each adsorbed fragment and each step was calculated alone on a slab about 11 to 14 Å wide. Learned potentials proposed poses and paths, and rev-vdW-DF2 gave the structures and the adsorbates' harmonic vibrations. r²SCAN+rVV10, optB88-vdW and RPBE are single points on those. optB88-vdW is close kin to rev-vdW-DF2, so their agreement shows little. RPBE has no dispersion, and can leave a molecule unbound on those structures, which acts as a false barrier to its landing, so its kinetics means little for bulky precursors.", "network": "The steps were listed by rule: the loss of each ligand, the scissions of small fragments, chosen transfers of H and of ligands, and the ways to volatile products. A step outside that list may be faster. A metal complex or silane that any of our cycles doses is taken only in the pose in which it lands, even where a step makes it on the face. Some have a form that is lower by 0.2 to about 2 eV, so such a step can be far too slow. A larger ligand breaks down only by the one or two routes that a rough search with the learned potential PET-MAD found easiest, and takes H in one order. That choice matters: for one Ru precursor, adding other cycles' carbon fragments cut the growth 7 to 600 times, and the precursor's own deposition thousands of times.", "rates": "Harmonic transition-state theory, on the adsorbates' own modes less a saddle's lowest, with those under 50 cm⁻¹ raised to that, and ideal gases with their full entropy. There's no tunnelling, and equivalent paths count once. Diffusion and a molecule's landing in its adsorbed state are assumed to have no barrier. An atom joins or leaves a solid, with no barrier, as a bare adatom. On a flat face a lone one usually lies well above the solid, so the last ligand may leave more easily at a real step or island. A metal atom can also do so with one of the face's O, as at a kink, and in a further run with one halogen. Either can give etching, which may or may not be real. Where DFT's layers of a compound film's own elements, or of Al or Zn, gather into islands, atoms also pass straight between those and the solids, which can speed etching as well as growth, though a step's values are a lone adatom's. Other atoms first have to leave theirs.", "simulation": "Our own mean-field rate equations, with 15 sites a nm² and nothing fitted to measurements, ran from the clean face for up to 100 cycles. Residues can go on building up for thousands, so even a growth that isn't marked as still changing may later fall, or stop. By-products never return, one with a metal, Si or B but no C or H leaves no faster than its vapour pressure in that functional allows (where it isn't also a reactant, and the calculated solids and 100 Pa of O2 can make it up; RPBE's is often many powers of ten above the others', and can give false etching), and the face keeps its structure. In a cycle, residues stay on top and block the face, and a solid that their chemical potentials favour is only noted. The precursor was also run by itself, on the steps that all its cycles on this face share, and once more with its metal's carbides, nitrides, oxides and phosphides free to grow and one atomic layer of the film within reach. Any carbon of its own can also become graphite, with no barrier, in a third such run, and in no other. In those three its own O, and its N except on a nitride, are crowded as its other fragments are. No other solid has a surface of its own, so the model can miss the growth of an oxide that ends a real window. The cycles ended sooner only where they repeated exactly, or were very slow to integrate. Any others are marked as still changing if their deposit varied by over 5% plus 0.005 atoms a nm² in the last 30, unless they swing. A swing's mean can depend on the time steps. Bare foreign adatoms that are under 1e-20 a site name no solid, unless the face also holds islands of them, or bare carbon chains.", "crowding": "A fragment's binding weakens as in DFT's layers of it, or of one with the same two or more atoms other than H, and steeply beyond the densest, which a small cell can make too sharp for a large ligand. Any other, and NH3, is raised by the layer's spreading pressure times its van der Waals footprint, and if it's volatile by at most its binding. Any attraction in DFT's layers is left out, unless single atoms gather into islands. A gas with a calculated vapour pressure counts as volatile above 1e-4 Pa, a sharp switch that can itself start or stop the growth. Only this cycle's own layers lend their curves, so another cycle on this face may crowd the same fragment differently. A molecule that may lie on top of the layer takes almost no room, so one that evaporates slowly can pile up past a layer. A metal complex's saddle is raised as its reactants are, and any other by the mean of its two sides. There are no hydrogen bonds between unlike species, so NH3 and H2O are hindered too much. In 5678 of our rev-vdW-DF2 calculations of a fragment or a saddle in a layer of another, made after this rule was chosen, the mean rise was 0.52 eV, and 0.80 eV by this rule, whose mean error was 0.50 eV (77% of the rises' mean size). 40% of those layers were of O, CO, Cl or F, and 75% on pure metals. A full layer can jam, since a step's products need their whole size in it, which can give a false lack of growth. Growth can be very sensitive to those sizes: making one residue 7% smaller cut one cycle's a hundredfold, and giving fragments that differ only in H their own sizes, in place of one, moved some onsets by over 200 K, in several functionals alike. The model also assumes that H crowds only H, that bare metal atoms crowd only each other, that a co-reactant's own O, N, halogen, Si, B, Al or Zn species crowd only each other (but for O beside a halide or oxide precursor), and that all the rest crowd each other. In DFT's layers those groups do crowd each other. The assumption stands in for a real layer's defects and for reactions on top of it, so the groups' amounts can add up to more than a real face holds. One further run has a single group. Where a layer was calculated in two cells, and its lone fragment binds more strongly in the wider one than in the narrower, that gain is left out, as is any smaller repulsion. Here an adsorbed metal atom with two or more O and nothing else is crowded as those O are, since by its footprint it would take the place of a layer of O. DFT's few cells of such oxides among O crowd them less than that, so their escape may be underestimated."}, "checks_against_measurements": ["This model missed our pass mark against published processes (70% of each outcome right, and temperatures within 50 K, better than guessing their median and 75% in order). So did an earlier version, whose cases guided its changes. It ran at its own doses, on flat faces, and is fitted to no case, but wasn't built blind to any. Growth counted, self-limited or not, at any temperature that the paper tried, unless one foreign solid stayed favoured. The figures are rev-vdW-DF2's. Its new cases are too few for a pass. Of 6 processes that grew the metal, it grew it in 3, but all of those are just old cases with one more dose. In 6 that grew an oxide or a nitride, it grew no metal, but nothing else either. For 7 precursors, its temperatures of decomposition were a mean 219 K from the published ones (42% of the absolute temperature; +162 K with its sign), or 120 K (23%; +40 K) if their carbon can become graphite, against 85 K for guessing their median. Many of the published ones are only upper bounds, and one is disputed. On the old cases, which are no test of the changes, it grew the metal in 19 of the 24 that did (RPBE in 4, and rev-vdW-DF2 in 2 if every adsorbate crowds every other), and wrongly in 3 of the 11 that didn't. It was off by 78 K (16%; +58 K) in 18 lowest reported temperatures of growth, against 47 K for guessing, and by 267 K (50%; +255 K) in 8 of decomposition, or 126 K (24%; +37 K) with graphite, against 86 K. Temperatures outside 50 to 650 °C count as those ends, and without graphite 9 of the 15 precursors didn't decompose below 650 °C. Most of the processes that grew the metal burn the ligands of Ru, Rh or Ir, and none confirms the model's growth from a chloride, or of a silicide or an aluminide.", "The model also missed our pass mark on published processes for Co, Cu, Ni, Pt, W and four nitrides, with no silicide or aluminide among them. They were listed beforehand, but the model was then changed after runs on closely related cycles, and a few weren't calculated. In rev-vdW-DF2 it grew the metal in 13 of 15 that did (7 if every adsorbate crowds every other, and 4 in RPBE), though two of those were only a Cu precursor's own decomposition. The count stayed at 13 until more of nitrogen's steps were added, which made it 14, but that came after these results had been seen, so the gain is no test. It grew the metal in just 2 of 12 more that had been set aside as poorer tests. It grew a conducting nitride in 2 of 10 that did, and only from 450 °C. Of 28 that gave an oxide, another nitride or nothing, it wrongly grew the conductor in 11 (4 with that crowding), and nothing in 14. With O₂ or O₃ as the only co-reactant, all 12 processes of Co, Cu, Ni and W really gave oxides, but it gave the metal in 7. It was off by a mean 122 K (23% of the absolute temperature; +89 K with its sign) in 11 lowest reported temperatures of growth, most of all on the nitrides, against 79 K for guessing their median. In 11 temperatures of decomposition, many only bounds and none on Cu or Ni, it was off by 264 K (51%; +264 K), or 135 K (26%; +84 K) with graphite, against 66 K. Those figures count as 650 °C the 2 that didn't grow below that, and the 7 that didn't decompose (1 with graphite).", "Against the tabulated enthalpies of 26 whole reactions of 12 precursors (halides, carbonyls and RuO₄), for each molecule of precursor, the mean absolute error was 1.57 eV (47% of the mean size) in rev-vdW-DF2, 1.59 (47%) in r²SCAN+rVV10, 1.94 (57%) in optB88-vdW and 1.76 (52%) in RPBE. Every one was too far uphill in every method, so the methods' spread doesn't show this error. VASP repeated three of them in all but RPBE, and was a further 0.05 to 0.36 eV uphill (2% to 13% of the error). In rev-vdW-DF2, 93 differences between them of over 0.3 eV (5.1 on average) were 15% off, and 95% had the right sign. So rev-vdW-DF2 missed our pass mark (0.5 eV and 15%). For 3 that burn two precursors' ligands, the mean absolute error was 5.53 eV (8.9% of the mean size) in rev-vdW-DF2, 4.46 (7.1%) in r²SCAN+rVV10, 5.67 (9.1%) in optB88-vdW and 4.88 (7.8%) in RPBE. So rev-vdW-DF2 missed our pass mark (the same).", "Against 15 barriers of small molecules on Ru, Rh, Ir and NiAl, derived from measurements (three are those of functionals that match molecular beams, one of them RPBE), the mean absolute error was 0.41 eV (46% of the mean size) in rev-vdW-DF2, 0.50 (55%) in r²SCAN+rVV10, 0.35 (39%) in optB88-vdW and 0.16 (18%) in RPBE. On average rev-vdW-DF2 put the 7 from the gas 0.56 eV (77%) too low, the 5 splittings on the surface 0.29 eV (31%) too low and the 3 recombinations 0.28 eV (22%) too high. In rev-vdW-DF2, 29 differences between them of over 0.2 eV (0.87 on average) were 58% off, and 86% had the right sign. So rev-vdW-DF2 missed our pass mark (0.2 eV and 25%, with differences under 50% off and 85% right in sign). RPBE met it. Trends between faces are barely tested. No measured case had a halogen, a precursor or a large ligand, or was on Mo or a silicide.", "Against 9 binding energies of H, O and small molecules on Ru, Rh and Ir, derived from measurements, the mean absolute error was 0.33 eV (29% of the mean size) in rev-vdW-DF2, 0.49 (43%) in r²SCAN+rVV10, 0.33 (29%) in optB88-vdW and 0.29 (25%) in RPBE. In rev-vdW-DF2, all of them were too strong. RPBE's error is mostly that of NH₃ and two alkanes, which it binds too weakly or not at all. In rev-vdW-DF2, 7 differences between them of over 0.2 eV (0.61 on average) were 25% off, and 100% had the right sign. So rev-vdW-DF2 missed our pass mark (0.2 eV and 25%, with differences under 50% off and 85% right in sign). Trends between faces are barely tested. No measured case had a halogen, a precursor or a large ligand, or was on Mo or a compound."], "this_network": {"fragments": 77, "steps": {"with a saddle": 135, "with no saddle on their lowest proposed path": 2, "with an estimated top": 2, "dropped, since a fragment of theirs falls apart by itself": 1}, "layers": 11}, "how_steps_are_given": "Each functional's list is the reaction energy and the barrier (electronic, in eV), and log10 of the rate constant per second at 200, 300 and 400 °C. All are for the bare face, and count from reactants that lie apart, so crowding changes them. A rate is the constant times each reactant's coverage, and a landing's is for one site at its dose's pressure. The bonds and the prefactor are rev-vdW-DF2's, and the prefactor goes with the electronic barrier at 300 °C. The lists of fastest steps rank only scissions, chosen transfers and desorption, and not additions or most other reverse steps, which may be faster.", "cycle": {"simulation": "rev-vdW-DF2's at 375 °C", "outcome": "self-limited growth", "its last cycle's balance for each Mo atom, to two figures, without traces but with side reactions, which an endless supply of gas can make huge": "Mo(PhEt)2(g) + 1.8 O2(g) → Mo(s) + 0.23 PhEt(g) + 1.5 cyclo[C(CHCH2)CHCHCHCHCH](g) + 1.7 CO2(g) + 0.08 CO(g) + 2.7 H2(g)", "route": "One closed route along that cycle's net flows, for one unit of Mo. Others run beside it, so its net reaction needn't be the balance. On balance this route takes up no O2.", "net": {"reaction": "Mo(PhEt)2(g) → Mo(s) + 2 cyclo[C(CHCH2)CHCHCHCHCH](g) + 2 H2(g)", "electronic energy, and free energy at 200, 300 and 400 °C with each gas at 1 bar, in eV": {"rev-vdW-DF2": [1.46, -1.24, -1.72, -2.19], "r²SCAN+rVV10": [1.77, -0.93, -1.41, -1.88], "optB88-vdW": [1.3, -1.4, -1.87, -2.35], "RPBE": [0.83, -1.88, -2.35, -2.82]}, "agreement": "The functionals agree on the sign at 300 °C, where they differ by up to 0.94 eV, or 51% of its mean size.", "by_other_methods": {"about": "Enthalpy at 298 K, partly from measurement. The gases and the solid's free atoms are in each method, in Gaussians, with rev-vdW-DF2's vibrations. The atoms condense by their elements' measured enthalpies of sublimation (CRC Handbook, 2000), and a compound forms from its elements in rev-vdW-DF2. It has no spin–orbit coupling, whose lowering of a heavy atom would put deposition further downhill. No rate or simulation uses it. Against the tabulated enthalpies of 12 reductions of gaseous halides and oxides by H₂, the mean absolute error was 0.46 eV (20% of the mean size) in ωB97M-V, 0.55 (23%) in ωB97M(2) and 0.35 (15%) in CCSD(T). So ωB97M-V missed our pass mark (0.5 eV and 15%). On the 26 reactions by which the slabs' methods were checked, the mean absolute error was 0.72 eV (21% of the mean size) in ωB97M-V, 0.85 (25%) in ωB97M(2) and 0.32 (9.4%) in CCSD(T). On the 3 that burn ligands, the mean absolute error was 1.68 eV (2.7% of the mean size) in ωB97M-V, 1.68 (2.7%) in ωB97M(2) and 0.32 (2.1%) in CCSD(T) (on the 1 that gave a value). No scored case had Rh or Ir.", "enthalpy_at_25_°C_eV": {"CCSD(T)": 1.08, "ωB97M-V": 0.65, "ωB97M(2)": 1.57}}}, "doses": [{"dose": "Mo(PhEt)2", "sum": "Mo(PhEt)2(g) → Mo(s) + 2 cyclo[C(CHCH2)CHCHCHCHCH](g) + 2 H2(g)", "steps": [{"step": "Mo(PhEt)2(g) → Mo(PhEt)2*", "rev-vdW-DF2": [-2.61, 0.0, 3.7, 3.6, 3.6], "r²SCAN+rVV10": [-3.02, 0.0, 3.7, 3.6, 3.6], "optB88-vdW": [-2.61, 0.0, 3.7, 3.6, 3.6], "RPBE": [0.31, 0.31, -3.7, -3.2, -2.9]}, {"step": "Mo(PhEt)2* → Mo(cyclo[C(CHCH3)CHCHCHCHCH])(PhEt)* + H*", "note": "Its top isn't a converged saddle, but is held where a learned potential's was.", "rev-vdW-DF2": [-3.34, 0.0, 13.0, 13.1, 13.1], "r²SCAN+rVV10": [-3.68, 0.0, 13.0, 13.1, 13.1], "optB88-vdW": [-3.11, 0.0, 13.0, 13.1, 13.1], "RPBE": [-2.86, 0.0, 13.0, 13.1, 13.1], "log10_prefactor": 13.1}, {"step": "Mo(cyclo[C(CHCH3)CHCHCHCHCH])(PhEt)* → Mo(PhEt)* + cyclo[C(CHCH3)CHCHCHCHCH]*", "rev-vdW-DF2": [-0.32, 0.48, 7.7, 8.6, 9.2], "r²SCAN+rVV10": [-0.33, 0.51, 7.4, 8.3, 9.0], "optB88-vdW": [-0.43, 0.43, 8.2, 9.0, 9.5], "RPBE": [-0.88, 0.43, 8.2, 9.0, 9.6], "bonds_at_the_saddle": "Mo–C 2.95 Å", "log10_prefactor": 12.8}, {"step": "Mo(PhEt)* → Mo(cyclo[C(CHCH3)CHCHCHCHCH])* + H*", "rev-vdW-DF2": [-0.24, 0.47, 9.0, 9.5, 9.9], "r²SCAN+rVV10": [-0.28, 0.45, 9.3, 9.7, 10.1], "optB88-vdW": [-0.24, 0.59, 7.8, 8.5, 9.0], "RPBE": [-0.04, 1.02, 3.2, 4.7, 5.8], "bonds_at_the_saddle": "C–H 1.48 Å", "log10_prefactor": 13.7}, {"step": "Mo(cyclo[C(CHCH3)CHCHCHCHCH])* → Mo* + cyclo[C(CHCH3)CHCHCHCHCH]*", "note": "Its lowest proposed path only rose, with no saddle, so the barrier is a lower bound for that path.", "rev-vdW-DF2": [0.23, 1.14, 1.5, 3.4, 4.8], "r²SCAN+rVV10": [0.22, 1.13, 1.6, 3.5, 4.9], "optB88-vdW": [0.25, 1.24, 0.4, 2.5, 4.0], "RPBE": [0.63, 1.66, -4.1, -1.1, 0.9], "log10_prefactor": 13.5}, {"step": "cyclo[C(CHCH3)CHCHCHCHCH]* → cyclo[C(CHCH2)CHCHCHCHCH]* + H*", "times": "2", "rev-vdW-DF2": [-0.31, 0.41, 10.6, 11.1, 11.4], "r²SCAN+rVV10": [-0.44, 0.42, 10.5, 11.0, 11.3], "optB88-vdW": [-0.23, 0.47, 10.0, 10.5, 11.0], "RPBE": [-0.13, 0.44, 10.3, 10.8, 11.2], "bonds_at_the_saddle": "C–H 1.54 Å", "log10_prefactor": 14.7}, {"step": "cyclo[C(CHCH2)CHCHCHCHCH]* → cyclo[C(CHCH2)CHCHCHCHCH](g)", "times": "2", "rev-vdW-DF2": [3.16, 3.16, -15.4, -9.3, -5.2], "r²SCAN+rVV10": [3.64, 3.64, -20.4, -13.5, -8.7], "optB88-vdW": [2.96, 2.96, -13.3, -7.6, -3.7], "RPBE": [1.12, 1.12, 6.3, 8.6, 10.1], "log10_prefactor": 18.4}, {"step": "2 H* → H2*", "times": "2", "rev-vdW-DF2": [0.9, 1.0, 2.9, 4.7, 6.0], "r²SCAN+rVV10": [1.05, 1.12, 1.6, 3.7, 5.1], "optB88-vdW": [0.91, 1.03, 2.6, 4.5, 5.8], "RPBE": [0.9, 1.0, 2.9, 4.7, 6.0], "bonds_at_the_saddle": "H–H 1.21 Å", "log10_prefactor": 13.5}, {"step": "H2* → H2(g)", "times": "2", "rev-vdW-DF2": [0.22, 0.22, 12.4, 12.7, 12.9], "r²SCAN+rVV10": [0.3, 0.3, 11.6, 12.0, 12.3], "optB88-vdW": [0.19, 0.19, 12.8, 13.0, 13.1], "RPBE": [0.03, 0.03, 13.0, 13.1, 13.1], "log10_prefactor": 14.7}, {"step": "Mo* → Mo(s)", "reaction_energy_eV": {"rev-vdW-DF2": -0.21, "r²SCAN+rVV10": -0.24, "optB88-vdW": -0.19, "RPBE": -0.17}}]}]}, "competing_reactions": {"fastest_steps_of_each_reactant_and_ligand": {"Mo(PhEt)2*": [{"step": "Mo(PhEt)2* → Mo(cyclo[C(CHCH3)CHCHCHCHCH])(PhEt)* + H*", "values": "as above"}, {"step": "Mo(PhEt)2* → Mo(PhEt)* + PhEt*", "rev-vdW-DF2": [-3.13, 0.15, 11.0, 11.3, 11.5], "r²SCAN+rVV10": [-3.42, 0.21, 10.3, 10.8, 11.1], "optB88-vdW": [-2.97, 0.1, 11.5, 11.7, 11.9], "RPBE": [-3.24, 0.05, 12.1, 12.2, 12.3], "bonds_at_the_saddle": "Mo–C 2.90 Å", "log10_prefactor": 12.6}, {"step": "Mo(PhEt)2* + O* → Mo(PhEt)* + cyclo[C(CH2CH3)CHCH(O)CHCHCH]*", "note": "Its top isn't a converged saddle, but is held where a learned potential's was.", "rev-vdW-DF2": [-1.99, 6.5, 7.6, 8.3], "r²SCAN+rVV10": [-2.28, 0.49, 7.0, 8.0, 8.6], "optB88-vdW": [-1.85, 0.56, 6.3, 7.4, 8.1], "RPBE": [-2.31, 0.44, 7.6, 8.4, 9.0], "log10_prefactor": 12.3}, {"step": "Mo(PhEt)2* → Mo(PhEt)2(g)", "rev-vdW-DF2": [2.61, 2.61, -10.8, -5.8, -2.3], "r²SCAN+rVV10": [3.02, 3.02, -15.1, -9.3, -5.3], "optB88-vdW": [2.61, 2.61, -10.7, -5.7, -2.3], "RPBE": [-0.31, 0.0, 13.0, 13.1, 13.1], "log10_prefactor": 17.2}], "PhEt*": [{"step": "PhEt* → cyclo[C(CHCH3)CHCHCHCHCH]* + H*", "rev-vdW-DF2": [0.26, 11.3, 11.6, 11.9], "r²SCAN+rVV10": [-0.59, 0.27, 11.2, 11.5, 11.8], "optB88-vdW": [-0.57, 0.3, 10.9, 11.3, 11.5], "RPBE": [-0.5, 0.33, 10.6, 11.0, 11.3], "bonds_at_the_saddle": "C–H 1.56 Å", "log10_prefactor": 13.9}, {"step": "PhEt* + O* → cyclo[C(CHCH3)CHCHCHCHCH]* + OH*", "rev-vdW-DF2": [0.09, 0.72, 6.5, 7.6, 8.4], "r²SCAN+rVV10": [0.05, 0.75, 6.2, 7.4, 8.2], "optB88-vdW": [0.03, 0.74, 6.3, 7.4, 8.3], "RPBE": [-0.1, 0.66, 7.2, 8.2, 8.9], "bonds_at_the_saddle": "C–H 1.50 Å, H–O 1.29 Å", "log10_prefactor": 13.9}, {"step": "PhEt* → PhEt(g)", "rev-vdW-DF2": [2.04, 2.04, -4.0, -0.1, 2.6], "r²SCAN+rVV10": [2.41, 2.41, -7.9, -3.3, -0.1], "optB88-vdW": [1.88, 1.88, -2.3, 1.3, 3.8], "RPBE": [0.08, 0.08, 13.0, 13.1, 13.1], "log10_prefactor": 17.9}]}, "the_precursor_alone": {"about": "One dose and purge of the precursor on the clean face at 400 °C, in rev-vdW-DF2's simulation.", "gases_given_off_less_taken_up_per_nm2": {"H2(g)": 9.9, "Mo(PhEt)2(g)": -2.1, "cyclo[C(CHCH2)CHCHCHCHCH](g)": 1.7, "PhEt(g)": 0.41}, "left_on_each_nm2": {"C2*": 2.2, "CCCHCHCC*": 2.0, "Mo*": 0.97}, "one_of_its_routes": "Mo(PhEt)2(g) → Mo(s) + 2 cyclo[C(CHCH2)CHCHCHCHCH](g) + 2 H2(g)", "steps": [{"step": "Mo(PhEt)2(g) → Mo(PhEt)2*", "values": "as above"}, {"step": "Mo(PhEt)2* → Mo(cyclo[C(CHCH3)CHCHCHCHCH])(PhEt)* + H*", "values": "as above"}, {"step": "Mo(cyclo[C(CHCH3)CHCHCHCHCH])(PhEt)* → Mo(PhEt)* + cyclo[C(CHCH3)CHCHCHCHCH]*", "values": "as above"}, {"step": "Mo(PhEt)* → Mo(cyclo[C(CHCH3)CHCHCHCHCH])* + H*", "values": "as above"}, {"step": "Mo(cyclo[C(CHCH3)CHCHCHCHCH])* → Mo* + cyclo[C(CHCH3)CHCHCHCHCH]*", "values": "as above"}, {"step": "cyclo[C(CHCH3)CHCHCHCHCH]* → cyclo[C(CHCH2)CHCHCHCHCH]* + H*", "times": "2", "values": "as above"}, {"step": "cyclo[C(CHCH2)CHCHCHCHCH]* → cyclo[C(CHCH2)CHCHCHCHCH](g)", "times": "2", "values": "as above"}, {"step": "2 H* → H2*", "times": "2", "values": "as above"}, {"step": "H2* → H2(g)", "times": "2", "values": "as above"}, {"step": "Mo* → Mo(s)", "values": "as above"}]}, "by_thermodynamics": {"about": "Each reactant's most favourable overall reaction by itself or with the film, whatever its rate, among the calculated solids and this network's gases, by rev-vdW-DF2's free energy at 300 °C.", "Mo(PhEt)2": {"reaction": "31 Mo(s) + Mo(PhEt)2(g) → 16 Mo2C(s) + 10 H2(g)", "electronic energy, and free energy at 200, 300 and 400 °C with each gas at 1 bar, in eV": {"rev-vdW-DF2": [-8.81, -16.41, -17.45, -18.54], "r²SCAN+rVV10": [-7.02, -14.62, -15.66, -16.75], "optB88-vdW": [-8.04, -15.63, -16.67, -17.76], "RPBE": [-4.61, -12.21, -13.25, -14.34]}, "agreement": "The functionals agree on the sign at 300 °C, where they differ by up to 4.20 eV, or 27% of its mean size."}, "O2": {"reaction": "Mo(s) + O2(g) → MoO2(s)", "electronic energy, and free energy at 200, 300 and 400 °C with each gas at 1 bar, in eV": {"rev-vdW-DF2": [-6.27, -5.32, -5.13, -4.94], "r²SCAN+rVV10": [-6.48, -5.53, -5.34, -5.15], "optB88-vdW": [-6.56, -5.61, -5.42, -5.23], "RPBE": [-5.19, -4.23, -4.04, -3.86]}, "agreement": "The functionals agree on the sign at 300 °C, where they differ by up to 1.38 eV, or 28% of its mean size."}}, "decomposition_in_the_gas": {"method": "Single points in Gaussian bases in our DFT code, on PBE0-D3(BJ) structures, for the single steps that a search with the learned potential OrbMol-v2 found likeliest. Saddles have transition-state theory's rates, and bonds that break without one a ceiling, from rejoining at every collision. The rates are for 10 Pa of the vapour in 100 Pa of N2, and are forward ones alone, so less is lost where the products rejoin. Surfaces, chains and routes of several steps aren't counted, and can be far faster. Against 5 measured rates of silanes' and aluminium alkyls' eliminations at high pressure, the rates were off by a mean factor of 18.1 in ωB97M-V, 19.8 in PBE0-D3(BJ) and 86.0 in r²SCAN-D4. As free-energy barriers, in ωB97M-V, 8 differences between them of over 0.2 eV (0.68 on average) were 29% off, and 100% had the right sign. So ωB97M-V missed our pass mark (tenfold, with differences under 50% off and 85% right in sign). No transition metal's rate was checked, nor the slowing at low pressure. These rates aren't in the simulation.", "Mo(PhEt)2": {"fastest_at_400_°C": "Mo(PhEt)2 → Mo(cyclo[C(CH2)CHCHCHCHCH])(PhEt) + CH3", "log10 of a ceiling on the calculated channels' forward rate per second at 200, 300 and 400 °C": {"ωB97M-V": [-14.9, -8.8, -4.5], "PBE0-D3(BJ)": [-14.3, -8.4, -4.2], "r²SCAN-D4": [-11.4, -6.0, -2.1], "ωB97M(2)": [-17.5, -11.0, -6.4]}}, "O2": {"fastest_at_400_°C": "O2 → 2 O", "log10 of a ceiling on the calculated channels' forward rate per second at 200, 300 and 400 °C": {"ωB97M-V": [-48.3, -38.7, -32.0], "PBE0-D3(BJ)": [-49.1, -39.4, -32.5], "r²SCAN-D4": [-51.4, -41.2, -34.1], "ωB97M(2)": [-47.9, -38.4, -31.7], "CCSD(T)": [-45.8, -36.6, -30.2]}}}}, "simulated_growth": {"about": "Simulated every 25 °C. Growth is the metal's atoms a nm² in the last cycle, and counts from 0.15. It's unlimited, as in chemical vapour deposition, if it's over 30 or if a dose of the precursor by itself still deposits over a quarter as much after 200 to 1,900 s of it, on the shared steps, which lack any traps or routes that this cycle's add. That deposit may then still be changing, by tenfold or more. What one reactant deposits otherwise is named at about that share, and etching is a net loss of the metal. Such rates assume an endless supply of gas. Self-limited growth needn't be saturated, since the cycle may clear the residues that stop a reactant by itself. A window is where growth is self-limited, the metal's share of the deposit is within 9 at.% of the film's, the precursor doesn't go on depositing with its residues, and no foreign solid is named. One is named only if it's favoured at the end of every dose (in unlimited growth, of the precursor's), among the elements and the incomplete set of compounds, nearly all binary, that were calculated. The face also has to hold over one atom a nm² of each of its foreign elements, even if only in whole ligands, so a solid may be favoured within a window too. Of several, the one that gains most for each of its atoms is named, though another may be more stable. Wherever growth passed those tests as self-limited, up to five cycles were also run with the precursor's dose 100 times as long, and likewise with that of any co-reactant with Al or Zn. The precursor's part of a deposit is its metal, and that co-reactant's is all the rest. Unless that part was then under 4.5 atoms a nm², or under 7.5 times the usual growth, whole runs followed with the dose 10 and 100 times as long, and one that swings gives its mean. A rise from one length to the next is steep if each usual dose's length adds over 0.15 atoms a nm², and over a quarter of the usual growth. Growth doesn't count as self-limited where that part passes 45 atoms a nm² (80 for the precursor on a metal, with a co-reactant of Si or B, or with one of Al or Zn where the precursor alone deposits under 0.15) with or after a steep rise, even if it then levels off. Where the hundredfold dose gave under 45, but over 13.5 and over 22.5 times the usual growth, a dose 1,000 times as long was run too, which counts only if its own rise is steep. All those runs start from the clean face, which a longer dose can poison sooner, so a rise can be missed. The amounts are given up to 400 °C, and not for the further runs. All four functionals put every checked deposition from a halide, a carbonyl or RuO4 too far uphill, by about half of its enthalpy's mean size, so a lack of growth, or etching, may be false even where they agree.", "doubt": "With O2 or O3 alone, all 12 checked published processes of Co, Cu, Ni and W gave oxides, which can't grow in these cycles, so the growth of metallic Mo is probably false. At 275 °C in rev-vdW-DF2; 275 °C in optB88-vdW the deposit rises in step with the precursor's dose, though the precursor alone deposits almost nothing. That run has only the shared steps, and may crowd the precursor's own O, N or Si differently, so either result may be false. As the precursor lands, a ligand already lets go of much of its hold on the metal, so its binding includes that, and its first barriers aren't those of the whole molecule. Whether a search finds such a form is partly chance, and can make similar precursors' binding differ by over 2 eV. The precursor's carbon has no sink in the model's main runs, so any that stays shuts the face, and limits the growth by assumption. A lack of deposition by the precursor alone, or a window's upper end, is therefore no sign that it's stable. In the other limit, if its carbon can also become graphite with no barrier, which may be too easy, the precursor alone first goes on depositing at 50 °C in rev-vdW-DF2. Only bare C atoms and chains become graphite, so any other fragments can jam the face, and delay that by over 100 K. MoO3 leaves as fast as its vapour pressure in the model allows at 625 to 650 °C in rev-vdW-DF2; 350 °C in RPBE. That rate is an upper bound, and the pressure can be several powers of ten off, so any etching, onset or end of growth there is unsure. Growth counts as self-limited at 375 to 525 °C in rev-vdW-DF2; 375 to 575 °C in r²SCAN+rVV10; 400 to 525 °C in optB88-vdW, though it's unlimited at a lower temperature. Only thresholds tell the two apart, so it may still rise in step with the dose. Up to 400 °C the film is etched as MoO3 in only some functionals (350 °C in RPBE), so that may be their error. At 350 °C that gas's vapour pressure is about 1e-16 Pa in rev-vdW-DF2, 1e-20 Pa in r²SCAN+rVV10, 1e-17 Pa in optB88-vdW and 1e-5 Pa in RPBE. Near or below the simulated amounts of O*, DFT's layers rebuild the face or react, so their saturation is unsure, and a real face may go on reacting. Whether rev-vdW-DF2 has a window rests on which adsorbates are assumed to crowd each other.", "rev-vdW-DF2": {"°C": [100, 150, 200, 250, 300, 350, 400], "Mo in a cycle": [0, 0, 0, 0, 19, 11], "Mo from the precursor alone, with no sink for its carbon": [0, 0, 0], "the same if its residues can form solids": [0, 0, 0, 0, 0, 0], "Mo from the precursor alone, if its residues can form solids, and its carbon graphite, with no barrier": [59, 75], "atoms a nm² in a cycle with longer doses of Mo(PhEt)2": {"275 °C": {"times as long": [100], "Mo": [13, 120, 2000]}, "300 °C": {"times as long": [100], "Mo": [260, 1300]}, "350 °C": {"times as long": [100], "Mo": [19, 100, 240]}}, "C left in broken ligands by its first dose": [16, 16, 16, 16, 16, 16, 16], "at_250_°C_where_the_cycles_give_no_growth": {"left_on_each_nm2": {"MoO(PhEt)*": 1.9, "Mo*": 0.35, "MoO3*": 0.094}}}, "r²SCAN+rVV10": {"outcomes": {"50 to 75 °C": "no growth of Mo, with solid MoO2 favoured", "175 to 275 °C": "no growth of Mo, with solid MoO2 favoured", "300 °C": "growth, with solid MoO2 favoured; the deposit rises steeply with a longer dose of Mo(PhEt)2, to several layers", "325 to 350 °C": "unlimited growth, with solid MoC favoured", "375 to 550 °C": "self-limited growth", "575 °C": "self-limited growth; the precursor by itself deposits more if its residues can form Mo2C", "600 to 625 °C": "growth; the deposit rises steeply with a longer dose of Mo(PhEt)2, to several layers; the precursor by itself deposits more if its residues can form Mo2C", "650 °C": "growth; the deposit rises steeply with a longer dose of Mo(PhEt)2, to several layers; the precursor by itself deposits more if its residues can form MoC"}, "°C": [100, 150, 200, 250, 300, 350, 400], "Mo in a cycle": [0, 0, 0, 0, 35, 11], "Mo from the precursor alone, with no sink for its carbon": [0.0096, 0, 0], "the same if its residues can form solids": [0, 0, 0, 0, 0], "Mo from the precursor alone, if its residues can form solids, and its carbon graphite, with no barrier": [87], "atoms a nm² in a cycle with longer doses of Mo(PhEt)2": {"300 °C, where a longer dose's amounts are still changing": {"times as long": [100], "Mo": [400, 1500]}}, "C left in broken ligands by its first dose": [16, 16, 16, 16, 16, 16, 16], "at_275_°C_where_the_cycles_give_no_growth": {"left_on_each_nm2": {"MoO(PhEt)*": 1.9, "Mo*": 0.22}, "most_limiting_step": "The face is still slowly filling with C, of which the doses remove less than they bring."}}, "optB88-vdW": {"outcomes": {"50 to 250 °C": "no growth of Mo, with solid MoO2 favoured", "275 °C": "growth, with solid MoO2 favoured; the deposit rises steeply with a longer dose of Mo(PhEt)2, to several layers", "325 to 375 °C": "unlimited growth, with solid MoC favoured", "400 to 500 °C": "self-limited growth", "525 °C": "self-limited growth; the precursor by itself deposits more if its residues can form Mo2C", "550 to 575 °C": "growth; the deposit rises steeply with a longer dose of Mo(PhEt)2, to several layers; the precursor by itself deposits more if its residues can form Mo2C", "600 to 650 °C": "unlimited growth, with solid Mo2C favoured; the precursor by itself deposits more if its residues can form MoC"}, "°C": [100, 150, 200, 250, 300, 350, 400], "Mo in a cycle": [0, 0, 0, 0, 57, 21], "Mo from the precursor alone, with no sink for its carbon": [0, 0, 0, 0], "Mo from the precursor alone, if its residues can form solids, and its carbon graphite, with no barrier": [260], "atoms a nm² in a cycle with longer doses of Mo(PhEt)2": {"275 °C, where a longer dose's amounts are still changing": {"times as long": [100], "Mo": [310, 3700]}}, "C left in broken ligands by its first dose": [18, 16, 16, 16, 16, 16, 16], "at_250_°C_where_the_cycles_give_no_growth": {"left_on_each_nm2": {"O*": 23, "MoO(PhEt)*": 1.9, "Mo*": 0.47, "MoO3*": 0.16}}}, "RPBE": {"outcomes": {"50 to 325 °C": "no growth of Mo, with solid Mo4O11 favoured", "350 °C": "etching, with solid Mo4O11 favoured", "375 to 475 °C": "no growth of Mo, with solid Mo4O11 favoured", "500 °C": "etching, with solid Mo4O11 favoured", "525 to 650 °C": "etching"}, "°C": [100, 150, 200, 250, 300, 350, 400], "Mo in a cycle": [0, 0, 0, 0, 0, -3.3, 0], "Mo from the precursor alone, with no sink for its carbon": [0, 0, 0, 0, 0.011, 0.014, 0.021], "Mo from the precursor alone, if its residues can form solids, and its carbon graphite, with no barrier": [0, 0, 0, 0, 0.011, 0.014, 0.021], "C left in broken ligands by its first dose": [0.0081, 0.014, 0.025, 0.042, 0.046, 0, 0], "at_400_°C_where_the_cycles_give_no_growth": {"left_on_each_nm2": {"Mo*": 1.9, "MoO(PhEt)*": 0.95}, "most_limiting_step": "The face is still slowly filling with C, of which the doses remove less than they bring."}}}, "one_simulated_cycle": {"about": "Cycle 5 of rev-vdW-DF2's simulation at 375 °C, on each nm². Only the largest amounts are given.", "doses": [{"dose": "Mo(PhEt)2", "gases_given_off_less_taken_up": {"H2(g)": 34, "cyclo[C(CHCH2)CHCHCHCHCH](g)": 21, "Mo(PhEt)2(g)": -14, "CO2(g)": 6.0, "PhEt(g)": 3.2, "CO(g)": 1.1}, "left_after_its_purge": {"MoO2*": 3.0, "CCCHCHCC*": 2.5, "O*": 1.4, "C2*": 1.1, "MoO3*": 1.1, "Mo*": 0.84}}, {"dose": "O2", "gases_given_off_less_taken_up": {"O2(g)": -24, "CO2(g)": 18, "H2(g)": 2.5}, "left_after_its_purge": {"O*": 12, "MoO3*": 3.1, "MoO2*": 0.98, "Mo*": 0.84}}]}, "simulated_window_up_to_400_°C": {"rev-vdW-DF2": "375 to 400 °C", "r²SCAN+rVV10": "375 to 400 °C", "optB88-vdW": "400 °C", "RPBE": "none", "agreement": "The functionals disagree on whether there is one.", "rev-vdW-DF2, if every adsorbate crowds every other": "none", "what the precursor's own deposition leaves of each window if its carbon can also become graphite with no barrier": {"rev-vdW-DF2": "none", "r²SCAN+rVV10": "none", "optB88-vdW": "none"}, "caveat": "Within rev-vdW-DF2's window, a long dose of the precursor by itself favours solid C. It might go on decomposing on that solid, which the model can't show, so a real window may end far lower.", "solids_within_a_cycle": "At 375 °C rev-vdW-DF2 favours solid MoC after Mo(PhEt)2, by 0.31 eV an atom; and MoO2 after O2, by 1.53 eV an atom. The model keeps such atoms on top, for another dose to remove, so a real film may be less pure, or that solid."}}